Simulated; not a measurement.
{"formula": "Ru2MnGa", "space_group": "P4/mmm", "property": "magnetocrystalline anisotropy and orbital moments", "method": {"name": "r²SCAN with spin–orbit coupling, in the projected form, by second variation, summed by tetrahedra", "program": "dft", "known_error": "On 20 ferromagnetic metals in our tests, given their measured structures and orders, it had the measured easy direction for 16 and the anisotropy constant within a factor of two for 10, but another order can reverse its sign. r²SCAN has no unique form for spins that can tilt. On 60 random magnets with small cells, in the DFT code but with smearing, older PAW data and coarser k-meshes, the spin–orbit part in its multicollinear form, which we trust less, differed from the projected form's by a median of 21%, and had the other sign for 6. In the projected form, second variation came within 10% of self-consistent runs for 56 of the 58 of those that had both."}, "notes": ["In the calculated order, spins are parallel out to 4.23 Å, and opposed in 1/3 of the Mn–Mn pairs at 5.97 Å and in half at 6.68 Å. The real crystal's pattern can be another.", "The anisotropy is for 0 K, and includes the dipolar energy. We haven't tested the orbital moments against measurements.", "The remaining notes are on the crystal's structure and ground state.", "r²SCAN can give a metal moments that are too large, or that the real one lacks, and can choose the wrong order."], "structure": {"cell": {"a": 2.988, "c": 5.973}, "sites": [["Ru", "2g", 0, 0, 0.2475], ["Mn", "1c", 0.5, 0.5, 0], ["Ga", "1d", 0.5, 0.5, 0.5]], "relaxed_in": "r²SCAN", "starting_structure": "a calculated one from the Open Quantum Materials Database"}, "values": {"anisotropy_constant_MJ_per_m3": 0.47, "anisotropy_energy_meV_per_magnetic_atom": 0.16, "easy_axis": "c", "direction_is_clear_of_the_k_point_error": true, "orbital_moments_μB": {"spins along c": {"Ru": 0.03, "Mn": 0.033}, "spins along a": {"Ru": 0.032, "Mn": 0.024}}}, "ground_state": {"method": "r²SCAN", "program": "dft", "energy_above_hull_meV_per_atom": 57, "magnetic_order": "antiferromagnetic"}, "notes_on_the_results": {"notes": ["Spin–orbit coupling is added to the collinear state by second variation. In r²SCAN the spin moments within atomic spheres are Ru ±0.21, Mn ±3.17 μB.", "The easy axis is c. Spins at right angles to it, along a, cost 0.155 meV per magnetic atom more, so K = 0.47 MJ/m³, to within about 0.05 from the k-points and how they are summed.", "In meV per magnetic atom, the energy along a less that along c is made of +0.290 from spin–orbit coupling in second variation with smearing, −0.017 from removing the smearing and −0.118 from the dipolar fields between the atoms (without a sample's shape). Half the change in each element's spin–orbit energy is Ru +0.299, Mn −0.067, Ga +0.038. That splits what two elements cause together equally between them, and would add up to the first part if second order were exact.", "Orbital moments are means over a site's atoms, projected on orthogonalised (Löwdin) atomic orbitals, in second variation, and positive where parallel to the atom's spin.", "The dipolar part is summed over the spin density of the run without spin–orbit coupling. It leaves out each atom's field on itself, taking an atom to be all the points that lie nearest to it.", "In its projected form, r²SCAN sees the spin density only along the direction that is being tested, so a tilt of the spins away from that direction has no exchange field.", "The finest k-mesh has 3,200 points. The directions' energies are summed on it by tetrahedra, which have no smearing but converge more slowly with the k-mesh. The density, the spin and orbital moments and the elements' shares have a Gaussian smearing of 0.1 eV. The PAW data and the cutoff, of 528 eV, are the defaults of the DFT code.", "The remaining notes are on the crystal's structure and ground state.", "The crystal lies 57 meV per atom above another structure of this formula, one from the Materials Project in space group Fm-3m."]}, "run_times": {"this_property": ["r²SCAN single point (8 atoms, 400 k-points, spin-polarised): 20 s on 4 vCPUs (Intel Xeon).", "NumPy and SciPy, dipolar sum over the spin density: 5 s on 4 vCPUs (Intel Xeon).", "r²SCAN single point with force-theorem magnetic anisotropy, continued from the converged state (8 atoms, 400 k-points, 3,200-point k-mesh for the non-self-consistent bands, spin-polarised): 4.9 min on 4 vCPUs (Intel Xeon).", "Together these used 21 vCPU-minutes."]}}